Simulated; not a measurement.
{"formula": "KMo3O9", "space_group": "C2/m", "property": "relaxed structure and ground state", "method": {"name": "rev-vdW-DF2", "program": "VASP 6.6.1", "in_general": "The crystal is relaxed with density functional theory in VASP, a plane-wave PAW code, using rev-vdW-DF2, a nonlocal van der Waals functional, with spin. DFT starts from a learned potential's guess (PET-MAD or PET-OMat) where that lies near the starting structure, and from the starting structure too where the guess goes far. A few collinear magnetic orders are tried wherever a moment survives, and the relaxation keeps the starting symmetry unless such an order lowers it. All this is at 0 K, for perfectly ordered crystals, without zero-point energy, spin–orbit coupling or a Hubbard U. VASP gives the energies, forces and stresses, and our own optimiser moves the atoms and the cell, with the stress corrected for the finite cutoff."}, "structure": {"cell": {"a": 14.422, "b": 7.701, "c": 6.4, "beta": 92.52}, "sites": [["K", "4i", 0.1865, 0, 0.8384], ["Mo", "4i", 0.3759, 0, 0.361], ["Mo", "8j", 0.0608, 0.2403, 0.2676], ["O", "4g", 0, 0.2409, 0], ["O", "4i", 0.0396, 0, 0.2953], ["O", "4i", 0.2726, 0, 0.4833], ["O", "4i", 0.3479, 0, 0.0985], ["O", "4i", 0.4603, 0, 0.6931], ["O", "8j", 0.0836, 0.262, 0.5885], ["O", "8j", 0.1731, 0.2393, 0.1998]], "relaxed_in": "rev-vdW-DF2", "starting_structure": "a measured one from the Crystallography Open Database", "before_relaxation": {"space_group": "C2/m", "cell": {"a": 14.299, "b": 7.737, "c": 6.394, "beta": 92.62}, "sites": [["K", "4i", 0.183, 0, 0.8351], ["Mo", "4i", 0.377, 0, 0.3594], ["Mo", "8j", 0.0601, 0.2396, 0.269], ["O", "4g", 0, 0.2415, 0], ["O", "4i", 0.0401, 0, 0.2951], ["O", "4i", 0.2739, 0, 0.4824], ["O", "4i", 0.3473, 0, 0.0967], ["O", "4i", 0.4615, 0, 0.6897], ["O", "8j", 0.0835, 0.2622, 0.5911], ["O", "8j", 0.1726, 0.2412, 0.2037]]}}, "values": {"volume_Å3_per_atom": 13.66, "density_g_per_cm3": 4.4, "formation_energy_eV_per_atom": -2.136, "band_gap_eV": 0.69, "least_direct_gap_eV": 0.73, "magnetic_order": "none"}, "measured": ["Measured at an unlisted temperature: a = 14.299 Å, b = 7.737 Å, c = 6.394 Å and β = 92.62° (Zeitschrift für Naturforschung B 32, 365, 1977; COD 7221173). The relaxed volume is 0.5% larger. In the measured cell, the relaxed fractional coordinates put every atom within 0.06 Å of its measured place."], "notes_on_the_results": {"notes": ["Relaxed KMo₃O₉: space group C2/m, 26 atoms in the primitive cell, 13.66 Å³ per atom, 4.40 g/cm³", "Neighbours: K has 9 O (8 at 2.64 to 2.97 and 1 at 3.34 Å) [2 more O at 3.46 Å]. Mo1 has 6 O (2 at 1.71, 2 at 1.95 and 2 at 2.40 Å, the nearest two 106° apart) [MoO₆ octahedron, uneven bonds, angles 70 to 106°]. Mo2 has 6 O at 1.70 to 2.32 Å [MoO₆ octahedron, uneven bonds, angles 73 to 101°]. O1 has 2 Mo at 1.89 Å (180° apart). O2 has 2 Mo at 1.89 Å (158° apart) and 1 K at 3.34 Å. O3 and O4 have 1 Mo at 1.71 Å and 1 K at 2.64 to 2.80 Å. O5 has 4 Mo (2 at 2.04 and 2 at 2.40 Å, the nearest two 157° apart). O6 has 3 Mo (1 at 1.95, 1 at 2.07 and 1 at 2.32 Å) and 1 K at 2.94 Å. O7 has 1 Mo at 1.70 Å and 2 K at 2.87 and 2.97 Å. The shortest Mo–Mo distance is 3.21 Å and K–Mo 3.83 Å.", "Formation energy: −2.136 eV per atom, from bcc K (space group Im-3m), bcc Mo (space group Im-3m) and O₂ molecules.", "Magnetism: no moments. No lower state came from starting with parallel or opposed spins.", "Band gap (rev-vdW-DF2): 0.69 eV, indirect, from the zone-boundary point k = (0.5, 0.5, 0) to a point near k = (0.01, 0.5, −0.3). The least direct gap is 0.73 eV, at the zone-boundary point k = (0.5, 0.5, 0). Here k is in the reciprocal axes of the conventional cell."]}, "run_times": {"this_calculation": ["The learned potential PET-MAD, first guess at the structure, which DFT may not use (26 atoms): 11 s on 4 vCPUs (Intel Xeon).", "VASP, rev-vdW-DF2 single point, 4 runs (26 atoms): from 72 s (18 k-points, light settings) to 3.3 min (60 k-points) on 32 vCPUs (AMD EPYC), summing to 9.2 min.", "The learned potential PET-OMat, finite-difference Hessian to precondition DFT's relaxation (26 atoms): 14 s on 4 vCPUs (AMD EPYC).", "VASP, rev-vdW-DF2 relaxation (26 atoms, 30 k-points, 4 steps): 5.6 min on 32 vCPUs (AMD EPYC).", "VASP, rev-vdW-DF2 single point with band energies (26 atoms, 60 k-points, bands at 170 k-points): 15 min on 32 vCPUs (AMD EPYC).", "Together these used 16 vCPU-hours."]}}